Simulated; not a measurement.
{"formula": "MgMnIr4Ga2", "space_group": "P4/mmm", "property": "magnetocrystalline anisotropy and orbital moments", "method": {"name": "r²SCAN with spin–orbit coupling, in the projected form, by second variation, summed by tetrahedra", "program": "dft", "known_error": "On 20 ferromagnetic metals in our tests, given their measured structures and orders, it had the measured easy direction for 16 and the anisotropy constant within a factor of two for 10, but another order can reverse its sign. r²SCAN has no unique form for spins that can tilt. On 60 random magnets with small cells, in the DFT code but with smearing, older PAW data and coarser k-meshes, the spin–orbit part in its multicollinear form, which we trust less, differed from the projected form's by a median of 21%, and had the other sign for 6. In the projected form, second variation came within 10% of self-consistent runs for 56 of the 58 of those that had both."}, "notes": ["In the calculated order, spins are opposed in half of the Mn–Mn pairs at 4.28 Å and in all at 6.06 Å. The real crystal's pattern can be another.", "With so heavy an element, second variation can be a third off a self-consistent result.", "The anisotropy is for 0 K, and includes the dipolar energy. We haven't tested the orbital moments against measurements.", "The remaining notes are on the crystal's structure and ground state.", "r²SCAN can give a metal moments that are too large, or that the real one lacks, and can choose the wrong order."], "values": {"anisotropy_constant_MJ_per_m3": 5.95, "anisotropy_energy_meV_per_magnetic_atom": 4.1, "easy_axis": "b", "hard_axis": "c", "direction_is_clear_of_the_k_point_error": true, "orbital_moments_μB": {"spins along b": {"Mn": 0.076, "Ir": -0.028}, "spins along a": {"Mn": 0.073, "Ir": 0.003}}}, "structure": {"cell": {"a": 4.285, "c": 6.06}, "sites": [["Mg", "1a", 0, 0, 0], ["Mn", "1d", 0.5, 0.5, 0.5], ["Ir", "4i", 0, 0.5, 0.255], ["Ga", "1b", 0, 0, 0.5], ["Ga", "1c", 0.5, 0.5, 0]], "relaxed_in": "r²SCAN", "starting_structure": "a calculated one from the Open Quantum Materials Database"}, "ground_state": {"method": "r²SCAN", "program": "dft", "energy_above_hull_meV_per_atom": 0, "magnetic_order": "antiferromagnetic"}, "notes_on_the_results": {"notes": ["Spin–orbit coupling is added to the collinear state by second variation. In r²SCAN the spin moments within atomic spheres are Mn ±3.63; Ir ±0.10 and 0.00 μB.", "The easiest direction is b. Spins along a cost 4.13 meV per magnetic atom more, and along c, the hardest, 4.86. The barrier between the first two is K = 5.95 MJ/m³, to within about 0.19 from the k-points and how they are summed. The order has less symmetry than the crystal, and this is for the domain whose spins are reversed by the shortest step along b and kept by that along a.", "In meV per magnetic atom, the energy along a less that along b is made of +4.20 from spin–orbit coupling in second variation with smearing, −0.02 from removing the smearing and −0.06 from the dipolar fields between the atoms (without a sample's shape). Half the change in each element's spin–orbit energy is Mg +0.00, Mn −0.08, Ir +3.86, Ga +0.03. That splits what two elements cause together equally between them, and would add up to the first part if second order were exact.", "Orbital moments are means over a site's atoms, projected on orthogonalised (Löwdin) atomic orbitals, in second variation, and positive where parallel to the atom's spin.", "The dipolar part is summed over the spin density of the run without spin–orbit coupling. It leaves out each atom's field on itself, taking an atom to be all the points that lie nearest to it.", "In its projected form, r²SCAN sees the spin density only along the direction that is being tested, so a tilt of the spins away from that direction has no exchange field.", "The finest k-mesh has 6,075 points. The directions' energies are summed on it by tetrahedra, which have no smearing but converge more slowly with the k-mesh. The density, the spin and orbital moments and the elements' shares have a Gaussian smearing of 0.1 eV. The PAW data and the cutoff, of 627 eV, are the defaults of the DFT code."]}, "run_times": {"this_property": ["r²SCAN single point (16 atoms, 225 k-points, spin-polarised): 41 s on 8 vCPUs (Intel Xeon).", "NumPy and SciPy, dipolar sum over the spin density: 7 s on 8 vCPUs (Intel Xeon).", "r²SCAN single point with force-theorem magnetic anisotropy, continued from the converged state, 2 runs (16 atoms, 225 k-points, spin-polarised): 6.8 min (1,800-point k-mesh for the non-self-consistent bands) and 18 min (6,075-point k-mesh for the non-self-consistent bands) on 8 vCPUs (Intel Xeon).", "Together these used 3.4 vCPU-hours."]}}